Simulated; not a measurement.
{"formula": "Al2TiCl8", "space_group": "C2/c", "property": "magnetic ground state among collinear orders", "method": {"name": "r²SCAN+U+rVV10 (U = 1.4 eV on Ti)", "program": "dft", "known_error": "On oxides and halides with a U in our tests, it told rightly whether a magnet has a net moment or is an antiferromagnet in 158 of 184, missed measured ordered moments by 0.3 μB on average, and gave an order to 10 of 11 that really have none. Its competing phases and elements may have used one too. Put on one zero, their energies agreed within 0.13 meV per atom in nine of ten, but about one magnetic run in fifty ended in another state."}, "notes": ["The moments are spins alone, and a site's is that within a sphere whose radius is about 0.4 of its atom's shortest bond.", "In our tests on five chlorides and bromides, the gap in r²SCAN with a U was up to 1.5 eV too narrow."], "caution": "Some of these results are doubtful; see the notes after them.", "values": {"magnetic_order": "antiferromagnetic", "kind_of_order_is_decided_in_this_method": true, "net_moment_μB_per_formula_unit": 0.0, "site_moments_μB": {"Ti": [1.58, -1.58]}, "list_of_orders": [{"order": "spins opposed in all of the Ti–Ti pairs at 5.90 Å and half at 7.30 Å", "energy_meV_per_magnetic_atom": -0.8}, {"order": "the ground state's order (spins opposed in all of the Ti–Ti pairs at 5.90 Å and all at 7.30 Å)", "energy_meV_per_magnetic_atom": -0.8}, {"order": "spins opposed in all of the Ti–Ti pairs at 5.90 Å and none at 7.30 Å", "energy_meV_per_magnetic_atom": -0.8}, {"order": "spins opposed in half of the Ti–Ti pairs at 5.90 Å and all at 7.30 Å", "energy_meV_per_magnetic_atom": -0.4}, {"order": "parallel spins", "energy_meV_per_magnetic_atom": 0}]}, "structure": {"cell": {"a": 17.004, "b": 7.495, "c": 11.8, "beta": 131.48}, "sites": [["Al", "8f", 0.0924, 0.2427, 0.0364], ["Ti", "4e", 0, 0.4875, 0.25], ["Cl", "8f", 0.0663, 0.2611, 0.6825], ["Cl", "8f", 0.0893, 0.2418, 0.2176], ["Cl", "8f", 0.1592, 0.4891, 0.0347], ["Cl", "8f", 0.1697, 0.0133, 0.0525]], "relaxed_in": "r²SCAN+U+rVV10 (U = 1.4 eV on Ti)", "starting_structure": "a measured one from the Crystallography Open Database"}, "ground_state": {"method": "r²SCAN+U+rVV10", "program": "dft", "energy_above_hull_meV_per_atom": 21}, "notes_on_the_results": {"notes": ["By their coarse meshes of k-points, the list's energies can be several meV off.", "The lowest orders that were compared lie within 1 meV per magnetic atom of each other, so in this method the crystal would order only below about 10 K, if at all, unless other pairs of spins couple more strongly.", "Spins are opposed in all of the Ti–Ti pairs at 5.90 Å and in all at 7.30 Å. The spins form alternating (001) layers, 4.4 Å apart.", "This is the lowest state found from ten collinear starts. The list's distances and energies, per Ti, are from rougher runs with fewer k-points, on the structure relaxed from parallel spins. With the full k-points, and relaxed only where that promised a gain, this state lies 0.8 meV per Ti below parallel spins. Relaxing this order promised next to no gain, so its structure is the one to which the parallel start relaxed. The list leaves out further states, from −0.4 up.", "The electrons with a U may settle in several states, and this is the lowest that a search found in this cell."]}}